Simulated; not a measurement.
{"property": "migration barrier of a dopant or an impurity", "host": "Ru", "host_structure": "hcp", "guest": "Mo", "defect": "Mo on a site of Ru, paired with a vacancy of Ru", "definition": "The highest point of the lowest path that was found on which the guest can travel without end in at least one direction, counted from the defect's lowest form (a form is a relaxed local minimum). As for diffusion in equilibrium, the path needn't pass through that form, though a guest that starts there has to get out of it first. Only paths on which the vacancy stays within 3.8 Å of the guest's site count, so the path has any way that the vacancy needs round the guest as well as their exchange. It leaves out the energy to form the vacancy.", "method": "Plane-wave PAW DFT in our DFT code, on the host's r²SCAN lattice, with the supercell fixed and all atoms free. Forms were relaxed from many starts and joined by climbing-image elastic bands, in r²SCAN at 420 eV, in 96 sites with 2×2×2 k-points. In all it took 8 relaxations and 18 bands in r²SCAN. r²SCAN's barrier is from single points on the deciding structures, at 520 eV with 4×4×4 k-points. It has no spin polarisation. There is no zero-point, thermal, spin–orbit or added dispersion term.", "known_errors": "r²SCAN missed 10 measured activation energies of solutes in Cu and Al by 0.23 eV on average (at worst 0.56 too low). No other host was checked. The search can miss a lower form or path. A second one, with other random starts and twice the effort, moved 3 of 97 barriers by over 0.1 eV. VASP, on the same structures, came within 0.02 eV of 18 r²SCAN barriers of closed-shell defects in hosts with a gap, on average, and 0.11 at worst.", "migration_barrier_eV": {"r2SCAN": 2.37}, "r2SCAN_barrier_is_for_travel": "in all three dimensions, to within about 0.05 eV", "highest_hop_in_which_the_guest_moves": {"top_over_the_lowest_form_eV": {"r2SCAN": 1.58}, "top_over_its_own_lower_end_in_r2SCAN_as_relaxed_eV": 1.65}, "diffusion_by_thermal_vacancies": {"about": "The activation energy is the formation energy, less the binding (positive if they attract), plus the migration barrier, all in r²SCAN.", "r2SCAN_vacancy_formation_eV": 2.89, "r2SCAN_binding_of_the_lowest_pair_eV": 0.05, "r2SCAN_activation_energy_eV": 5.2}, "directions": {"about": "These are r²SCAN's as relaxed, and those by extent count from form A. Directions and planes are in the conventional cell, and stand for their equivalents, which together may span more dimensions than one path does. All but the lowest had a lighter search, and so are upper bounds.", "r2SCAN_barriers_by_extent_of_travel_eV": {"within the (0 0 1) plane": 2.3, "in all three dimensions": 2.31}}, "path": {"about": "Structures and energies here are r²SCAN's as relaxed, before the final single points, and energies count from form A. A letter stands for all of a form's copies by symmetry, and a hop may be taken either way. Up to five of the lowest forms are listed, with those on the path. Other atoms than those named may lie well off their sites.", "forms": {"A": {"r2SCAN_energy_eV": 0.0, "is": "Mo on a site of Ru, with a site of Ru empty 2.6 Å from its own. Nearest to the guest are 11 Ru at 2.62 to 2.78 Å."}, "B": {"r2SCAN_energy_eV": 0.0, "is": "Mo on a site of Ru, with a site of Ru empty 3.8 Å from its own. Nearest to the guest are 12 Ru at 2.63 to 2.73 Å."}, "C": {"r2SCAN_energy_eV": 0.05, "is": "Mo on a site of Ru, with a site of Ru empty 2.7 Å from its own. Nearest to the guest are 11 Ru at 2.63 to 2.78 Å."}}, "hops": [{"hop": 1, "between": ["A", "B"], "largest_moves": "Ru by 2.7 Å", "r2SCAN_energies_along_it_eV": [0.0, 0.55, 1.85, 2.3, 2.04, 1.25, 0.49, 0.0], "is_the_highest": true}, {"hop": 2, "between": ["A", "A"], "largest_moves": "Mo by 2.4 Å", "r2SCAN_energies_along_it_eV": [0.0, 0.34, 1.23, 1.65, 1.17, 0.34, 0.0]}], "a_sequence_of_hops_that_repeats": [1, 1, 2], "at_the_highest_saddle": "Nearest to the guest are 12 Ru at 2.63 to 2.82 Å."}, "r2SCAN_as_relaxed_by_sites_in_the_supercell_eV": {"96": 2.3}, "structures": {"about": "The cells are the host's r²SCAN ones. The atoms are those within 4.5 Å of the guest, in Å from it, as r²SCAN relaxed them. The saddle needn't lie beside the lowest form.", "space_group": "P6_3/mmc (194)", "conventional_cell_ang": [[2.704, 0.0, 0.0], [-1.352, 2.342, 0.0], [0.0, 0.0, 4.261]], "supercell_ang": [[10.817, 0.0, 0.0], [-5.408, 9.368, 0.0], [0.0, 0.0, 12.784]], "lowest_form": ["Mo 0.00 0.00 0.00", "Ru -1.43 -0.74 2.07", "Ru -0.07 1.61 2.07", "Ru 2.63 0.02 -0.07", "Ru 1.30 -2.29 -0.07", "Ru 1.30 -0.75 -2.22", "Ru -1.41 -0.74 -2.18", "Ru -0.07 1.59 -2.18", "Ru -1.41 -2.33 -0.06", "Ru 1.31 2.38 -0.06", "Ru -2.78 0.04 -0.07", "Ru -1.43 2.38 -0.07", "Ru -0.06 -3.07 2.06", "Ru 2.63 1.59 2.06", "Ru 2.64 1.59 -2.19", "Ru -0.06 -3.08 -2.19", "Ru -2.77 1.60 2.06", "Ru -2.76 1.60 -2.20", "Ru -0.03 0.02 4.18", "Ru -0.06 0.03 -4.32"], "highest_saddle": ["Mo 0.00 0.00 0.00", "Ru -0.05 1.60 2.08", "Ru 2.64 0.01 -0.05", "Ru -1.40 -0.76 -2.15", "Ru 1.32 -0.76 -2.20", "Ru -0.04 1.58 -2.18", "Ru -1.34 -2.34 0.01", "Ru -1.58 -0.66 2.09", "Ru 1.33 2.37 -0.05", "Ru 1.34 -2.36 -0.16", "Ru -1.40 2.37 -0.06", "Ru -2.79 0.05 -0.06", "Ru 0.52 -1.83 2.08", "Ru 2.67 1.62 2.08", "Ru 2.66 1.58 -2.18", "Ru -0.04 -3.10 -2.19", "Ru -2.78 1.63 2.08", "Ru -2.74 1.59 -2.19", "Ru -0.01 -0.02 4.15", "Ru -0.04 0.01 -4.31"]}, "warnings_in_any_run_including_those_set_aside": {"cutoff_below_recommended": "The cutoff of 420 eV is below the recommended 500 eV.", "neb_end_point": "The last end point has a residual force of 0.181 eV/Å, so the barrier from this end point is underestimated."}, "run_times": ["a stretch of the search, which is many r²SCAN relaxations and elastic bands, in our DFT code, 3 runs (95 atoms): 2,187 to 6,354 s each on 16 vCPUs (AMD EPYC).", "r²SCAN single point, at the higher cutoff and on the finer mesh, in our DFT code, 7 runs (95 atoms): 273 to 676 s each on 16 vCPUs (AMD EPYC, Intel Xeon).", "r²SCAN relaxation and single point of a cell without the pair, in our DFT code, 3 runs (95 to 96 atoms): 322 to 405 s each on 16 vCPUs (AMD EPYC)."]}